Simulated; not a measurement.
{"formula": "Ba2RhTeO6", "space_group": "R-3m", "property": "Seebeck coefficient against doping and temperature", "of": {"carriers": "electrons"}, "method": {"name": "Boltzmann equation at a constant relaxation time, on HSE06's bands with spin–orbit coupling, as our own script fitted them to its levels and r²SCAN's", "program": "The DFT code and BoltzTraP2 26.3.1", "known_error": "In our tests on 16 doped crystals with gaps under 1 eV in r²SCAN, it missed 66 measured coefficients by 20 μV/K in the median, and nine in ten by under 70. Our checks add no k-points between the lines that a note describes, so a value can occasionally be off by several times what they show, above all where many bands cross near an edge, as in a supercell."}, "notes": ["Each mass is that of one parabolic band with as many electrons and the same conductivity or Seebeck coefficient.", "The values without an axis are for grains of all orientations side by side.", "While one sign of carrier conducts, the coefficient depends on how the relaxation time changes with energy, and not on its length. The second set of values has scattering in proportion to the density of states, which in doped crystals missed measurements by more, nearly always falling short, and sometimes had the wrong sign.", "Doping only moves the Fermi level in the static crystal's bands, which is crude at 10²¹ per cm³. Phonon drag and polarons are left out, and whether the crystal can be so doped or so heated isn't calculated."], "caution": "Some of these results are doubtful; see the notes after them.", "structure": {"cell": {"a": 5.84, "c": 30.12}, "sites": [["Ba", "6c", 0, 0, 0.1207], ["Ba", "6c", 0, 0, 0.2915], ["Rh", "6c", 0, 0, 0.411], ["Te", "3a", 0, 0, 0], ["Te", "3b", 0, 0, 0.5], ["O", "18h", 0.152, 0.848, 0.4604], ["O", "18h", 0.1667, 0.8333, 0.0398]], "relaxed_in": "r²SCAN", "starting_structure": "a calculated one from the Alexandria database"}, "values": {"net_doping_per_cm3": [1e+18, 1e+19, 1e+20, 1e+21], "seebeck_coefficient_microvolt_per_K": {"300 K": [-672, -474, -280, -100], "600 K": [-740, -542, -344, -148], "900 K": [-772, -582, -384, -189]}, "seebeck_coefficient_with_scattering_by_density_of_states_microvolt_per_K": {"300 K": [-596, -398, -208, -62], "600 K": [-699, -500, -304, -124], "900 K": [-612, -562, -367, -183]}, "seebeck_coefficient_by_axis_microvolt_per_K": {"a": {"300 K": [-674, -476, -283, -109], "600 K": [-750, -552, -354, -161], "900 K": [-782, -596, -399, -205]}, "c": {"300 K": [-668, -470, -275, -85], "600 K": [-722, -524, -325, -123], "900 K": [-749, -551, -353, -151]}}, "conductivity_over_relaxation_time_1e18_per_ohm_m_s": {"300 K": [0.014, 0.14, 1.3, 10], "600 K": [0.009, 0.089, 0.88, 7.4], "900 K": [0.0068, 0.067, 0.67, 5.9]}, "conductivity_over_relaxation_time_by_axis_1e18_per_ohm_m_s": {"a": {"300 K": [0.013, 0.13, 1.2, 9.8], "600 K": [0.0087, 0.087, 0.85, 7.4], "900 K": [0.007, 0.069, 0.69, 6.2]}, "c": {"300 K": [0.016, 0.16, 1.6, 12], "600 K": [0.0095, 0.095, 0.93, 7.4], "900 K": [0.0064, 0.064, 0.63, 5.2]}}, "undoped_seebeck_coefficient_microvolt_per_K": {"900 K": 661}, "undoped_seebeck_coefficient_with_scattering_by_density_of_states_microvolt_per_K": {"900 K": 839}, "undoped_seebeck_coefficient_by_axis_microvolt_per_K": {"a": {"900 K": 723}, "c": {"900 K": -179}}, "undoped_conductivity_over_relaxation_time_1e18_per_ohm_m_s": {"900 K": 0.0014}, "undoped_conductivity_over_relaxation_time_by_axis_1e18_per_ohm_m_s": {"a": {"900 K": 0.002}, "c": {"900 K": 0.0003}}, "undoped_carriers_of_each_sign_per_cm3": {"900 K": 2.5e+16}, "fermi_level_above_the_conduction_band_bottom_eV": {"300 K": [-0.14, -0.08, -0.02, 0.07], "600 K": [-0.34, -0.22, -0.1, 0.03], "900 K": [-0.56, -0.38, -0.2, -0.01]}, "conductivity_mass_in_electron_masses": {"300 K": [2.0, 2.0, 2.1, 2.7], "600 K": [3.1, 3.1, 3.2, 3.8], "900 K": [4.2, 4.2, 4.2, 4.8]}, "seebeck_mass_in_electron_masses": {"300 K": [4.0, 4.0, 4.0, 3.6], "600 K": [3.4, 3.4, 3.3, 3.0], "900 K": [3.1, 3.1, 3.1, 2.9]}, "highest_power_factor_over_relaxation_time_1e10_W_per_m_K2_s": {"300 K": 14, "600 K": 17, "900 K": 21}, "doping_at_that_power_factor_per_cm3": {"300 K": 4e+20, "600 K": 6e+20, "900 K": 1e+21}, "seebeck_coefficient_at_that_power_factor_microvolt_per_K": {"300 K": -173, "600 K": -190, "900 K": -189}, "gap_of_these_bands_eV": 1.47}, "ground_state": {"method": "r²SCAN", "program": "dft", "energy_above_hull_meV_per_atom": 87, "magnetic_order": "none"}, "notes_on_the_results": {"notes": ["The bands are r²SCAN's, corrected by a fit to HSE06's own levels at 34 k-points. Near the edges the fit misses a point that is left out of it by about 7 meV, on average.", "The bands have a gap of 1.47 eV, against a gap of 0.84 eV in r²SCAN with spin–orbit coupling.", "Within 0.3 eV of their bottom, the conduction bands have minima at the zone-boundary point k = (0, 0.5, 1) (3 valleys), at Γ (one valley, 0.14 eV higher), at the zone-boundary point k = (0, 0.5, 1) (3 valleys, 0.23 eV higher) and at Γ (one valley, 0.26 eV higher). Here k is in the reciprocal axes of the conventional cell. Valleys with a barrier of under 15 meV between them count as one. Where two bands cross, the interpolation can make the crossing look like a valley.", "The sums count the calculated bands' states within 1.2 eV of the band edges, with BoltzTraP2's limit on the Fermi function's argument (fd._FD_XMAX) set to 60. For the second set, our script finds the mean squared velocity at each energy in bins of 0.005 meV, on up to eight randomly shifted k-meshes.", "BoltzTraP2 interpolated the bands from 319 k-points that symmetry leaves distinct, and misses further points near the edges by about 3 meV. The crystal's lattice planes lie up to 10.0 Å apart, so each k-point near a band edge was put on a line of 16 across the zone, at right angles to those planes. As a check, the sums were repeated with lines of half as many, and with a Fourier series that is smoother from one line to the next, each time with other random shifts. That changes the given tables of Seebeck coefficients and conductivities by 3% or less, with a coefficient's size taken as at least 86 μV/K and at most 500.", "At 900 K and light doping, the undoped crystal's own electrons and holes shrink the second set's values. Those values then hang on the gap.", "The undoped values hang on the gap, and the coefficient above all on the assumption that electrons and holes have the same relaxation time. At 900 K they hold only for a perfect crystal, since a real one's defects can outnumber so few carriers. At 300 and 600 K so few carriers cross the gap that they aren't given.", "The highest power factor is sought among the dopings of 10¹⁷ to 10²¹ per cm³ that give the coefficient the carriers' own sign, and leave the Fermi level within 0.5 eV of the gap. At 900 K it is still rising at one of those limits.", "The remaining notes are on the crystal's structure and ground state.", "In our tests on compounds of Rh, Ir, Pd, Pt or Au with oxygen or a halogen, so narrow a gap in r²SCAN was typically 45 to 65% narrower than HSE06's, which may itself be too wide."]}, "run_times": {"this_property": ["r²SCAN+SOC single point with band energies, 6 runs (20 atoms, 64 k-points): from 18 s (bands at 4 k-points) to 62 s (bands at 48 k-points) on 16 vCPUs (Intel Xeon), summing to 3.4 min.", "Gaussian-process model of a hybrid's correction to the bands, 3 runs: 1 to 2 s each on 4 vCPUs (AMD EPYC), summing to 4 s.", "HSE06+SOC single point with band energies, 3 runs (20 atoms, 16 k-points, light settings): from 2.1 min to 2.8 min (both of those: bands at 9 k-points) on 32 vCPUs (Intel Xeon), summing to 7.4 min.", "r²SCAN+SOC single point with band energies, 3 runs (20 atoms, 64 k-points): from 98 s (bands at 74 k-points) to 2.0 min (bands at 73 k-points) on 16 vCPUs (Intel Xeon), summing to 5.3 min.", "BoltzTraP2, band interpolation and Boltzmann transport, 3 runs (20 atoms, 6 bands): from 12 s to 12 s (both of those: 319 irreducible k-points) on 4 vCPUs (AMD EPYC), summing to 36 s.", "BoltzTraP2, band interpolation and search for valleys (20 atoms, 6 bands, 105 irreducible k-points): 4 s on 4 vCPUs (AMD EPYC).", "Together these used 6.3 vCPU-hours."]}}